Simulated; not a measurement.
{"formula": "KCu4F8", "space_group": "C2/m", "property": "Bader charges", "method": {"name": "r²SCAN+U (U = 3 eV on Cu), with Bader's analysis of the density", "program": "our DFT code", "known_error": "In our tests on over 100 crystals, our DFT code's and VASP's mean charges of an element differed by 0.01 e in the median, and by about 0.3 e at most, in perchlorates, where our DFT code's match a calculation with all the electrons."}, "notes": ["A Bader charge is not an oxidation state: in a salt it's usually smaller, and in an alloy it also counts how the atoms share the space.", "Our own script averages the atoms' charges, and gives any maximum of the density on a bond between two like atoms of a non-metal or metalloid to those atoms.", "Electrons between the atoms, as in an electride, count as an atom's unless the density has a maximum there.", "The remaining notes are on the crystal's structure and ground state.", "r²SCAN+U can choose the wrong magnetic order, or give one to a crystal that really has none."], "caution": "The crystal's structure or ground state is in some doubt; see the notes after the results.", "values": {"mean_charges_e": {"K": 0.92, "Cu": 1.26, "F": -0.75}, "mean_basin_volumes_Å3": {"K": 20.3, "Cu": 10.1, "F": 14.6}}, "structure": {"cell": {"a": 11.48, "b": 5.927, "c": 8.047, "beta": 128.85}, "sites": [["K", "2a", 0, 0, 0], ["Cu", "4h", 0, 0.2493, 0.5], ["Cu", "4i", 0.2633, 0, 0.5205], ["F", "4i", 0.0003, 0, 0.6621], ["F", "4i", 0.4954, 0, 0.336], ["F", "8j", 0.2372, 0.2415, 0.3272]], "relaxed_in": "r²SCAN+U (U = 3 eV on Cu)", "starting_structure": "a calculated one from the Alexandria database"}, "ground_state": {"method": "r²SCAN+U", "program": "our DFT code", "energy_above_hull_meV_per_atom": 104, "magnetic_order": "ferromagnetic", "kind_of_order_is_decided_in_this_method": false}, "notes_on_the_results": {"notes": ["The basins leave out 17% of the cell, where the density is under 0.001 electrons per bohr³.", "The remaining notes are on the crystal's structure and ground state.", "The lowest calculated mixture of competing phases rests on the fitted energy of Cu, with which that metal's compounds are usually off by 0.1 eV for each of its atoms, and seldom by over 0.3. Alloys and other metal-rich compounds of Cu are left out in r²SCAN+U, and one of them might lower the mixture.", "The magnetic order is undecided, since the lowest states are too close to rank with confidence.", "The ground state's Fermi level lies less than 0.1 eV above a gap of about 2.3 eV, with 1 electron between them for every 13 atoms.", "The crystal comes out as a metal with its U, which suits insulators: a U favours moments, and an order of charges or orbitals that would open a gap can be missed."]}, "run_times": {"this_property": ["Our DFT code, r²SCAN+U single point with Bader charges (13 atoms, 480 k-points, spin-polarised): 1.8 min on 16 vCPUs (Intel Xeon)."]}}